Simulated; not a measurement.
{"formula": "KNa(OH)2", "space_group": "I4/mcm", "property": "orbital make-up of the electronic states", "method": {"name": "r²SCAN, with Löwdin's projections of the states", "program": "our DFT code", "known_error": "In our tests on 61 crystals, our DFT code and VASP agreed within 0.05 eV on a centre and 1 point on a share nine times in ten, but another choice of orbitals often changes a share by 10 to 60% of itself, and typically moves a centre by 0.1 eV, or by 0.3 for an early metal's d and 0.7 for a metal's p."}, "notes": ["Our DFT code projects the states on free atoms' orbitals, made orthogonal by Löwdin's method, and our own script averages over energy, so counts and shares are approximate.", "A shell's centre is the mean energy of the middle 80% of its filled states, over all its element's atoms, and its marks are the means around their 10% and 90% points. Its count includes its share of the bonds, so a formally empty shell has one too.", "What a shell has below the lowest energy that is counted, as in the 2s bands of N, O and F, is left out, so its count can be short.", "Energies are from the valence-band top, and states are counted down to −12 eV, or −17 for K 3p. A shell may have gaps between its marks, so its centre is a mean and needn't be a level. Weight in a distant band can pull a mark far out, and the centre too.", "The shares of the highest filled and the lowest empty state are means over any states that are degenerate with them. Those within 0.3 eV can differ, since a flatter band nearby can outweigh that state.", "The remaining notes are on the crystal's structure and ground state.", "The gap in r²SCAN is typically 20 to 30% too narrow, by our tests."], "caution": "Some of these results are doubtful; see the notes after them.", "values": {"filled_shells": {"K 3p": {"electrons_per_atom": 6.0, "centre_eV": -11.87, "lower_mark_eV": -12.1, "upper_mark_eV": -11.7}, "O 2p": {"electrons_per_atom": 5.2, "centre_eV": -1.4, "lower_mark_eV": -4.5, "upper_mark_eV": -0.3}, "H 1s": {"electrons_per_atom": 0.3, "centre_eV": -4.36, "lower_mark_eV": -5.1, "upper_mark_eV": -3.9}}, "shares_within_0.3_eV_of_the_valence_band_top_percent": {"O 2p": 98, "the rest": 2}, "shares_within_0.3_eV_of_the_conduction_band_bottom_percent": {"H 1s": 7, "O 2p": 4, "the rest": 89}, "shares_of_the_highest_filled_state_percent": {"O 2p": 99, "the rest": 1}, "shares_of_the_lowest_empty_state_percent": {"H 1s": 7, "O 2p": 1, "the rest": 92}}, "structure": {"cell": {"a": 6.558, "c": 6.59}, "sites": [["K", "4a", 0, 0, 0.25], ["Na", "4b", 0, 0.5, 0.25], ["O", "8h", 0.168, 0.668, 0], ["H", "8h", 0.2717, 0.7717, 0]], "relaxed_in": "r²SCAN", "starting_structure": "a calculated one, made by putting other elements into a structure from the Materials Project or the Crystallography Open Database and relaxing it with the learned potential PET-OMat"}, "ground_state": {"method": "r²SCAN", "program": "our DFT code", "energy_above_hull_meV_per_atom": 15, "magnetic_order": "none"}, "notes_on_the_results": {"notes": ["The highest energy at which K 3p holds most of the states is −11.50 eV, and the next band begins 6.05 eV above that.", "The rest of the states lies in shells that aren't named, such as most elements' outer s, or in no orbital, as between the atoms. At the conduction-band bottom it is so large that the named shells are a poor description. Most metals' empty p shells aren't projected on, so their neighbours' counts and shares take in part of that weight."]}, "run_times": {"this_property": ["Our DFT code, r²SCAN single point with density of states (12 atoms, 6×6×6 k-mesh, 12×12×12 k-mesh for the density of states): 9 s on 16 vCPUs (Intel Xeon)."]}}